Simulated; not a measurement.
{"film": "amorphous Ga–Zn oxide (Ga:Zn = 2:1)", "defect": "two H in an oxygen vacancy", "method": "Plane-wave PAW DFT in VASP 6.6.1, with the potentials In_d, Ga_d_GW, Zn, O and H, at 450 eV, in a periodic amorphous cell of about 72 metal atoms, made self-consistent at the one k-point (¼, ¼, ¼). Each run begins with a rough one in PBEsol, which in a charged cell gives a BRMIX warning, as it starts from neutral atoms. Every run is a single point at a structure that r²SCAN relaxed in our DFT code, in a cell that a learned potential had quenched. A defect's structure is a minimum from a search about one site. It needn't be the lowest there, nor its charge the stable one. The cell has one defect for about 100 O, and a uniform background cancels any charge. Its O are matched to the perfect film's by the least movement, which also names any vacant site, and a distance from the defect is from the nearest of that site and its H. r²SCAN and LAK are meta-GGAs, and HSE06 is a screened hybrid. A shift is a core electron's binding energy, as XPS sees it, less its element's mean in the perfect cell. An initial-state shift has no hole, and is that of the depth of r²SCAN's 1s level, for the metals too. A shift with the hole comes from the cost in total energy of taking an electron from one atom's O 1s, In 3d, Ga 2p or Zn 2p shell and out of the cell, while the valence electrons relax, without spin, and the atoms and the other core electrons are held. That cost less the 1s level's depth is set against its mean over eight O, or two atoms of that metal, drawn at random from the perfect cell, and the difference is added to the initial-state shift. A defect's cell is aligned with the perfect one on the levels of the half of the atoms that lie furthest from the defect. The atoms described are any hydroxyl's O, the nearest metal to any H on metal and, where electrons are trapped, the nearby metal or pair of metals whose spheres gain most s electrons in r²SCAN. Beside an H, those must also match the metals that hold the electrons in our DFT code. If that leaves no O or no metal, the most changed one is added, which is that within 4 Å whose 1s level the defect moves most, up or down. In, Ga and Zn count as bonded to O within 2.65, 2.35 and 2.5 Å, and to H within 2.45, 2.2 and 2.25, and H to O within 1.3.", "film's_making": "The film is modelled by 8 cubic, periodic and stoichiometric cells of 168 atoms, with no surface and no hydrogen of their own. A learned potential cooled each from a melt, at 10 K/ps from 1,900 to 700 K, at no pressure. r²SCAN relaxed the cells to zero pressure, though a cube keeps a shear stress of about 1 GPa, and aged them: it put a vacancy (neutral, and +2) or a proton at each O, or a hydride beside each metal atom, relaxed, undid that and relaxed again, and kept any form that was over 0.04 eV lower with no O–O or metal–metal bond. A wider search can still find lower ones. A sputtered or ALD film isn't made so, and its structure may differ.", "known_errors": "An initial-state shift can have the wrong sign beside a defect: in our first 450 or so defects, r²SCAN's hole added 0.4 to 1.0 eV at a hydroxyl, and took 0.3 to 1.0 eV from a metal with trapped electrons, 0.2 ± 0.1 from a hydride's metal and 0.1 ± 0.2 from an O beside a vacancy. Beside a charged defect that was alone, with no free carriers, the shifts would be roughly 0.2 eV higher for each positive charge and lower for each negative one, which can be 100% of them, and that isn't added. The few drawn atoms leave the zero of the shifts with a hole unsure by about 0.04 eV, or 8% of a shift of 0.5 eV. In five defects' cells, a cutoff of 600 eV or four k-points moved r²SCAN's shifts by at most 0.01 eV, or 2% of their mean size. Between gases, such shifts were within about 5% of those of PySCF with all electrons, though each metal had only two or three gases. No larger cell was tried, and no second code has repeated a film.", "lab_check": "Against hydroxyls' measured O 1s shifts in eight crystalline hydroxides and oxyhydroxides, r²SCAN's were 14% (0.16 eV) off on average, mostly too small, which passes our bar of 25%. LAK's and HSE06's were 12% off. In amorphous InGaZnO₄, ZnGa₂O₄ and ZnAl₂O₄, seven separations of O 1s from a metal's line, less the same in that metal's own oxide, were 92% (0.23 eV) off in r²SCAN, which misses that bar, though the sources themselves scatter by 0.1 to 0.3 eV. The shifts of metal–metal bonds in GaSe and InSe had the right sign and were 33% too small, but are too few for a test. No shift at a vacancy or a hydride was checked.", "series": "XPS shifts: pairs of H in oxygen vacancies in amorphous Ga–Zn oxide (Ga:Zn = 2:1)", "cell": {"name": "cell 3, site 93", "atoms_with_no_defect": "Ga48 Zn24 O96", "side_Å": 12.69, "film's_density_g/cm³": 5.08}, "charge": "0", "hydrogen_is": "two H on metals", "metals_about_the_vacant_site_in_the_perfect_film": "Ga2Zn2", "atoms_within_4_Å_of_the_defect_or_described_below,_by_their_numbers_in_this_cell,_xyz_in_Å": "the vacant site: -0.41 -0.97 0.23; H 167: 0.00 0.00 0.00; H 168: -1.79 -1.91 -1.36; Ga 40: -0.83 1.18 -0.70; Ga 21: -0.26 -2.44 -1.44; Zn 59: 1.80 0.36 0.59; Zn 49: -3.63 -2.44 -1.66; Ga 28: -1.83 -0.38 -2.99; O 110: -0.66 -3.37 0.22; O 142: -0.11 -1.04 -2.91; Zn 60: -0.89 -2.56 2.04; O 121: -3.59 -2.53 0.26; O 163: -3.20 -1.52 -3.41; O 141: -2.38 0.57 -1.46; O 92: 1.55 -0.87 2.07; O 129: 2.43 0.27 -1.23; O 117: -0.50 2.70 0.25; O 156: -0.02 -3.77 -2.76; O 104: 0.05 1.86 -2.28; O 145: 1.68 -2.50 -1.23; Zn 65: -2.55 -4.17 0.49; O 157: -0.44 1.24 2.83; O 112: -3.62 -4.36 -2.08; O 106: 1.90 2.22 1.32; Zn 69: 1.31 0.36 -3.00; O 90: -3.16 0.23 1.62; O 113: -1.31 -1.26 3.40; Ga 36: 0.28 2.74 2.03; Zn 71: 1.00 3.23 -1.14; Zn 70: 0.04 -2.62 -4.38; Ga 39: 0.79 0.03 3.57; O 93: 0.74 -3.74 2.35; Ga 13: -4.23 -1.31 1.39; Ga 17: 2.20 -2.56 2.42; O 77: -5.47 -1.78 -2.16; Ga 10: 3.07 -1.43 -1.73; Ga 27: -2.20 0.47 3.39; Ga 41: -2.74 -5.15 -3.51", "atoms": [{"line": "O 1s of atom 104", "is": "the most changed O within 4 Å", "neighbours_(and_how_many_O_each_metal_has)": "Ga at 1.92 Å (5 O), Ga at 1.94 Å (3 O), Zn at 2.02 Å (4 O), Zn at 2.08 Å (5 O)", "from_the_defect_Å": 2.94, "in_the_perfect_film": "Ga at 1.82 Å (5 O), Zn at 1.90 Å (4 O), Zn at 1.94 Å (4 O)", "moved_from_there_Å": 0.19, "initial-state_shift_in_r²SCAN_eV": 0.06, "of_which_the_change_from_the_perfect_film_eV": 1.17, "shift_with_the_hole_eV": {"r²SCAN": -0.06, "LAK": -0.08, "HSE06": -0.07}}, {"line": "Ga 2p of atom 40", "is": "the nearest metal to an H on metal", "neighbours": "O at 1.82, 1.83 and 1.94 Å; H at 1.60 Å; nearest metal Zn at 2.79 Å", "from_the_defect_Å": 1.6, "in_the_perfect_film": "O at 1.82, 1.85, 1.85 and 1.96 Å; nearest metal Zn at 2.90 Å", "moved_from_there_Å": 1.28, "initial-state_shift_in_r²SCAN_eV": 0.18, "of_which_the_change_from_the_perfect_film_eV": 0.06, "shift_with_the_hole_eV": {"r²SCAN": -0.01, "LAK": -0.02, "HSE06": -0.03}}, {"line": "Ga 2p of atom 21", "is": "the nearest metal to an H on metal", "neighbours": "O at 1.89, 1.95, 1.95 and 2.03 Å; H at 1.62 Å; nearest metal Ga at 2.76 Å", "from_the_defect_Å": 1.62, "in_the_perfect_film": "O at 1.88, 1.90, 1.91, 1.98 and 2.03 Å; nearest metal Ga at 2.78 Å", "moved_from_there_Å": 0.33, "initial-state_shift_in_r²SCAN_eV": -0.41, "of_which_the_change_from_the_perfect_film_eV": -0.01, "shift_with_the_hole_eV": {"r²SCAN": -0.66, "LAK": -0.65, "HSE06": -0.7}}], "other_atoms_within_4_Å": {"columns": "the atom (and its neighbours), its distance from the defect in Å, its initial-state shift in r²SCAN, and the change in that from the perfect film, in eV", "rows": ["Zn 59 (3 O and 1 H, was 5 O) 1.93 0.89 0.69", "Zn 49 (4 O and 1 H, was 4 O) 1.93 -0.50 -0.23", "Ga 28 (4 O) 2.24 -0.11 0.07", "O 110 (Ga2Zn2) 2.41 -0.31 0.27", "O 142 (Ga2Zn2) 2.44 -0.23 -0.19", "Zn 60 (4 O, was 5 O) 2.46 0.53 0.41", "O 121 (GaZn2) 2.50 -0.69 -0.39", "O 163 (Ga2Zn2) 2.51 -0.17 -0.12", "O 141 (Ga2Zn) 2.55 -0.01 -0.04", "O 92 (Ga2Zn) 2.69 0.57 0.32", "O 129 (GaZn3) 2.74 0.11 -0.02", "O 117 (Ga2Zn, was Ga2Zn2) 2.76 -0.39 -0.12", "O 156 (Ga2Zn) 2.92 -0.76 0.28", "O 145 (Ga3) 2.97 -0.57 -0.05", "Zn 65 (5 O, was 6 O) 3.01 0.14 0.11", "O 157 (Ga3) 3.12 0.26 -0.15", "O 112 (GaZn2, was GaZn3) 3.13 -0.49 -0.31", "O 106 (Ga2Zn) 3.21 0.17 0.39", "Zn 69 (5 O, was 4 O) 3.29 -0.30 0.24", "O 90 (Ga3) 3.31 0.15 -0.92", "O 113 (Ga2Zn) 3.31 0.18 0.21", "Ga 36 (5 O) 3.42 0.09 0.02", "Zn 71 (4 O) 3.57 0.12 0.38", "Zn 70 (4 O) 3.60 -0.20 0.00", "Ga 39 (4 O) 3.65 0.12 0.11", "O 93 (Ga2Zn2) 3.68 0.02 -0.03", "Ga 13 (4 O) 3.73 -0.03 -0.45", "Ga 17 (4 O) 3.76 -0.07 0.07", "O 77 (Ga2Zn) 3.76 -0.39 -0.20", "Ga 10 (4 O) 3.80 -0.22 0.10", "Ga 27 (5 O, was 4 O) 3.91 0.34 -0.23", "Ga 41 (4 O) 4.00 -0.33 -0.15"]}, "initial-state_shifts_in_r²SCAN_of_the_cell's_95_O": {"mean_change_from_the_perfect_film_of_the_18_within_4_Å_eV": 0.01, "greatest_eV": {"here": 0.84, "at_the_same_sites_in_the_perfect_film": 1.07}, "number_over_+0.8_eV": {"here": 1, "at_the_same_sites_in_the_perfect_film": 4}}, "mean_seconds_for_one_hole_on_16_vCPUs,_with_the_last_two_starting_from_r²SCAN's_orbitals": {"the start in PBEsol": 248, "r²SCAN": 275, "LAK": 294, "HSE06": 2349}, "run_times": ["r²SCAN ground state, with core levels and field gradients, in VASP, 2 runs (168 to 169 atoms): 500 to 660 s each on 16 vCPUs (Intel Xeon).", "single points with a core hole in r²SCAN, then LAK, then HSE06, in VASP, 3 runs (169 atoms): 2,642 to 3,961 s each on 16 vCPUs (AMD EPYC, Intel Xeon).", "LAK ground state, with core levels and field gradients, in VASP (169 atoms): 653 s on 16 vCPUs (AMD EPYC).", "HSE06 ground state, with core levels and field gradients, in VASP (169 atoms): 3,253 s on 16 vCPUs (AMD EPYC)."]}